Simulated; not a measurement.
{"formula": "RbNaCN2", "space_group": "P2/c", "property": "orbital make-up of the electronic states", "method": {"name": "r²SCAN, with Löwdin's projections of the states", "program": "our DFT code", "known_error": "In our tests on 61 crystals, our DFT code and VASP agreed within 0.05 eV on a centre and 1 point on a share nine times in ten, but another choice of orbitals often changes a share by 10 to 60% of itself, and typically moves a centre by 0.1 eV, or by 0.3 for an early metal's d and 0.7 for a metal's p."}, "notes": ["Our DFT code projects the states on free atoms' orbitals, made orthogonal by Löwdin's method, and our own script averages over energy, so counts and shares are approximate.", "A shell's centre is the mean energy of the middle 80% of its filled states, over all its element's atoms, and its marks are the means around their 10% and 90% points. Its count includes its share of the bonds, so a formally empty shell has one too.", "What a shell has below the lowest energy that is counted, as in the 2s bands of N, O and F, is left out, so its count can be short.", "Energies are from the valence-band top, and states are counted down to −12 eV, or −17 for Rb 4p. A shell may have gaps between its marks, so its centre is a mean and needn't be a level. Weight in a distant band can pull a mark far out, and the centre too.", "The shares of the highest filled and the lowest empty state are means over any states that are degenerate with them. Those within 0.3 eV can differ, since a flatter band nearby can outweigh that state.", "These states are calculated without spin–orbit coupling, which would split Rb 4p.", "The remaining notes are on the crystal's structure and ground state.", "The gap in r²SCAN is typically 20 to 30% too narrow, by our tests."], "caution": "Some of these results are doubtful; see the notes after them.", "structure": {"cell": {"a": 6.137, "b": 4.114, "c": 7.037, "beta": 103.52}, "sites": [["Rb", "2e", 0, 0.2252, 0.25], ["Na", "2f", 0.5, 0.9558, 0.25], ["C", "2b", 0.5, 0.5, 0], ["N", "4g", 0.3307, 0.331, 0.9896]], "relaxed_in": "r²SCAN", "starting_structure": "a calculated one from the Alexandria database"}, "values": {"filled_shells": {"Rb 4p": {"electrons_per_atom": 6.0, "centre_eV": -10.7, "lower_mark_eV": -10.9, "upper_mark_eV": -10.5}, "C 2p": {"electrons_per_atom": 2.0, "centre_eV": -4.5, "lower_mark_eV": -5.1, "upper_mark_eV": -3.9}, "N 2p": {"electrons_per_atom": 4.1, "centre_eV": -2.56, "lower_mark_eV": -5.1, "upper_mark_eV": -0.2}}, "shares_within_0.3_eV_of_the_valence_band_top_percent": {"N 2p": 96, "the rest": 4}, "shares_within_0.3_eV_of_the_conduction_band_bottom_percent": {"C 2p": 1, "N 2p": 1, "the rest": 98}, "shares_of_the_highest_filled_state_percent": {"N 2p": 97, "the rest": 3}, "shares_of_the_lowest_empty_state_percent": {"the rest": 100}}, "ground_state": {"method": "r²SCAN", "program": "our DFT code", "energy_above_hull_meV_per_atom": 49, "magnetic_order": "none"}, "notes_on_the_results": {"notes": ["The highest energy at which Rb 4p holds most of the states is −10.44 eV, and the next band begins 5.10 eV above that.", "The rest of the states lies in shells that aren't named, such as most elements' outer s, or in no orbital, as between the atoms. At the conduction-band bottom it is so large that the named shells are a poor description. Most metals' empty p shells aren't projected on, so their neighbours' counts and shares take in part of that weight."]}, "run_times": {"this_property": ["Our DFT code, r²SCAN single point with density of states (10 atoms, 120 k-points, 1,120-point k-mesh for the density of states): 21 s on 16 vCPUs (Intel Xeon)."]}}